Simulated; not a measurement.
{"fragment": "CC(O)CC(O)O", "formula": "C4O3", "face": "Ir(100)", "about": "Part of a network of reactions for the thermal atomic layer deposition of Ir on itself. The slab was cut from the crystal at rev-vdW-DF2's lattice (a = 3.859 Å), and is 7.7 Å thick, with its lowest 60% of atoms held. In rev-vdW-DF2 its surface energy is 22% above that of the lowest face that was tried, (111). In rev-vdW-DF2's tests of this slab with Cl, CO and an adatom, a finer k-mesh than the energies' moved an energy of adsorption by up to 0.009 eV (0.5%), a wider cell (where the site was the same) by 0.02 eV (0.9%), and more held layers by 0.06 eV (3.3%), where the percentages are of those energies' mean size. This face is as it was cut. A real clean Ir(100) takes on a denser, nearly hexagonal top layer, which many adsorbates undo, and which wasn't calculated.", "method": "Plane-wave PAW DFT. rev-vdW-DF2 made the structures and vibrations, from starts that learned potentials proposed, and r²SCAN+rVV10, optB88-vdW and RPBE are single points on those structures. optB88-vdW is close kin to rev-vdW-DF2, so their agreement shows little, and RPBE has no dispersion, so it binds large fragments too weakly. A star marks what is adsorbed. Each fragment is alone in its cell on a clean face, where a film that grows is crowded and rough. Energies are electronic, with no zero-point energy unless they say so. The slab is Ir80, with its lowest 48 atoms held, in a cell of 1.19 nm² by 25 Å, with a dipole correction. Its k-mesh is 2×2 shifted for structures and 3×3 shifted for energies, which are extrapolated from a Gaussian smearing of 0.2 eV. Each energy had a search for lower electronic states. rev-vdW-DF2's also tested for a magnet, and the other methods have spin only where it found one. Free molecules and solids were relaxed in rev-vdW-DF2 too, in cells and meshes of their own, and each method has one cutoff for them and the slab. Atoms count as bonded within 1.22 times the sum of their covalent radii plus 0.1 Å, and hollows of different stacking aren't told apart. Wavenumbers are with the slab held still, so by the reduced mass the stretch of a bond to one of its atoms is too low, by up to about half where that atom is much the lighter.", "search": "The learned potential PET-MAD relaxed 112 starts, which were made by docking it at random sites. It then tried 96 changes to the lowest. Another learned potential relaxed 144 more starts. DFT relaxed 2 of the proposed structures.", "known_errors": ["Against 9 binding energies of H, O and small molecules on Ru, Rh and Ir, derived from measurements, the mean absolute error was 0.33 eV (29% of the mean size) in rev-vdW-DF2, 0.49 (43%) in r²SCAN+rVV10, 0.33 (29%) in optB88-vdW and 0.29 (25%) in RPBE. In rev-vdW-DF2, all of them were too strong. RPBE's error is mostly that of NH₃ and two alkanes, which it binds too weakly or not at all. In rev-vdW-DF2, 7 differences between them of over 0.2 eV (0.61 on average) were 25% off, and 100% had the right sign. So rev-vdW-DF2 missed our pass mark (0.2 eV and 25%, with differences under 50% off and 85% right in sign). Trends between faces are barely tested. No measured case had a halogen, a precursor or a large ligand, or was on Mo or a compound.", "No measured case had B, Si, P, a bare cluster or a C–C scission, and the error in an energy of formation grows with each atom.", "A random 75 early fragments were searched again, about three times as hard and from another seed. In rev-vdW-DF2 that found a state over 0.1 eV lower (3% of a mean formation energy) in 6 of them, by at most 0.8 eV. The larger ones among them had had about 50 to 65 starts on PET-MAD, where later ones have 112."], "first_starts_that_became_something_else_on_PET-MAD": {"cyclo[C(C(O)2)C(O)C]*": 4, "OC(O)C(C)CO*": 4, "cyclo[C(C)(CO)C(O)O]*": 1, "OC(O)CCCO*": 1, "others": 1}, "formation_energy_eV": {"reaction": "4 CH4(g) + 3 H2O(g) → CC(O)CC(O)O* + 11 H2(g)", "rev-vdW-DF2": 5.68, "r²SCAN+rVV10": 6.24, "optB88-vdW": 5.58, "RPBE": 7.53, "range": "1.95 eV, 31% of their mean size (0.66 eV without RPBE)", "signs": "agree"}, "in_rev-vdW-DF2": {"bonded": "C to 2 Ir (×2); O to 2 Ir", "bonds_to_the_slab_Å": {"C1–Ir(s)": [1.93, 1.93], "C4–Ir(s)": [2.09, 2.09], "O7–Ir(s)": [2.1, 2.1]}, "own_bonds_Å": {"C1–C2": 1.51, "C2–O3": 1.21, "C2–C4": 1.53, "C4–C5": 1.5, "C5–O6": 1.19, "C5–O7": 1.44}, "bader_charge_e": -1.08, "bader_charges_e": {"C1": -0.32, "C2": 1.05, "O3": -1.02, "C4": -0.27, "C5": 1.43, "O6": -1.04, "O7": -0.9}, "work_function_eV": {"clean": 5.81, "with_it": 6.58}, "d_band_centre_of_the_bonded_atoms_when_clean_eV": -2.02, "largest_move_of_a_slab_atom_Å": 0.12, "wavenumbers_cm-1": "41 68 151 250 279 304 313 382 413 432 501 628 678 680 736 812 868 988 1036 1681 1764", "poses_and_their_eV_above_it_on_the_structures_mesh": [["C to 2 Ir (×2); O to 2 Ir", 0.0], ["C to 2 Ir (×2); O to 1 Ir (×2)", 0.42]], "structure_Å": "C1 0.00 0.00 1.35; C2 0.00 1.10 2.39; O3 0.00 0.95 3.58; C4 0.00 2.41 1.60; C5 0.00 3.67 2.39; O6 0.00 3.80 3.58; O7 0.00 4.86 1.58; Ir(s) -1.40 -0.46 0.11; Ir(s) 1.40 -0.46 0.11; Ir(s) -1.39 2.31 0.05; Ir(s) 1.39 2.31 0.05; Ir(s) -1.44 5.02 0.05; Ir(s) 1.44 5.02 0.05"}, "run_times": ["a search for a fragment's poses with the learned potential PET-MAD (87 atoms): 1,565 s on 16 vCPUs (Intel Xeon).", "relaxations with a learned potential, and not DFT (87 atoms): 16 s on one shared H100.", "rev-vdW-DF2 relaxation of a slab, 3 runs (80 to 87 atoms): 58 to 208 s each on 16 vCPUs (AMD EPYC, Intel Xeon).", "rev-vdW-DF2 single point on a slab, with a search for lower electronic states, 3 runs (80 to 87 atoms): 29 to 1,044 s each on 16 vCPUs (AMD EPYC, Intel Xeon).", "r²SCAN+rVV10 single point on a slab, with a search for lower electronic states, 2 runs (80 to 87 atoms): 193 to 660 s each on 16 vCPUs (AMD EPYC, Intel Xeon).", "optB88-vdW single point on a slab, with a search for lower electronic states, 2 runs (80 to 87 atoms): 49 to 151 s each on 16 vCPUs (AMD EPYC, Intel Xeon).", "RPBE single point on a slab, with a search for lower electronic states, 2 runs (80 to 87 atoms): 56 to 87 s each on 16 vCPUs (AMD EPYC, Intel Xeon).", "rev-vdW-DF2 force constants of an adsorbate by finite differences in the DFT code, 2 runs (87 atoms): 750 to 813 s each on 16 vCPUs (AMD EPYC, Intel Xeon)."]}